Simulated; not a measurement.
{"material": "amorphous Si₇₉B₁₁Li₁₀ oxide", "nominal_atomic_percent": {"B": 3.94, "Li": 3.58, "O": 64.22, "Si": 28.26}, "how_its_cells_were_made": "The learned potential PET-MAD-S 1.6 cooled 6 melts of about 100 atoms (starting temperature 4400 to 4500 K) at 120 K/ps, with its pressure corrected to DFT's, to 45% of their starting temperature, and then to 300 K in a few ps. VASP, in r²SCAN+rVV10 without spin, then relaxed each glass's atoms and volume at 0 K. Springs kept the hot anions from pairing. So fast a quench leaves more disorder than a real glass has, and the composition may really crystallise or unmix.", "cell": "Number 5 of 6. One cell's values scatter about the glass's.", "atoms_in_the_cell": {"B": 4, "Li": 4, "O": 64, "Si": 28}, "structure": {"method": "A learned potential's quench, last relaxed in r²SCAN+rVV10 by our DFT code.", "cubic_cell_side_angstrom": 11.419, "positions_angstrom": {"B": [[4.13, 9.19, 1.94], [4.93, 4.65, 6.8], [10.73, 5.8, 9.84], [4.04, 8.69, 6.68]], "Li": [[5.77, 5.26, 4.41], [6.36, 6.41, 2.46], [3.1, 5.47, 1.99], [4.26, 10.64, 4.43]], "O": [[5.78, 7.07, 4.06], [4.94, 10.87, 6.12], [7.36, 6.91, 0.16], [7.92, 0.14, 1.71], [3.68, 8.01, 5.57], [1.74, 4.63, 4.65], [2.58, 2.9, 6.4], [1.34, 10.75, 0.37], [6.15, 4.04, 0.17], [0.13, 5.74, 2.76], [9.87, 0.15, 7.81], [4.57, 3.82, 7.83], [5.33, 8.59, 7.22], [1.77, 10.78, 3.0], [9.45, 9.02, 7.9], [6.3, 0.19, 11.08], [8.4, 5.14, 7.39], [4.25, 9.1, 3.28], [7.84, 7.43, 6.48], [0.18, 2.1, 7.65], [2.65, 1.34, 1.57], [5.9, 5.59, 6.9], [2.64, 11.38, 5.4], [3.74, 10.37, 1.35], [3.92, 3.65, 1.49], [10.36, 0.24, 0.69], [8.01, 2.19, 0.1], [8.7, 4.7, 0.67], [9.81, 1.49, 2.97], [11.21, 8.21, 3.37], [6.09, 4.52, 2.75], [3.19, 9.59, 7.3], [1.45, 3.62, 2.27], [0.5, 1.12, 10.08], [10.82, 3.61, 4.05], [6.03, 10.81, 8.55], [10.87, 10.17, 9.92], [9.84, 10.31, 2.95], [0.5, 7.55, 0.89], [0.7, 1.38, 4.28], [2.41, 2.55, 8.96], [7.89, 4.1, 9.68], [2.47, 8.17, 10.54], [0.19, 10.31, 4.97], [1.88, 0.15, 7.92], [9.76, 6.52, 10.51], [9.88, 1.66, 5.64], [6.44, 9.04, 10.43], [9.5, 7.0, 1.69], [4.96, 6.88, 10.36], [4.34, 4.55, 5.54], [7.13, 6.89, 8.94], [8.37, 10.65, 9.76], [3.35, 2.7, 3.84], [3.26, 6.59, 3.32], [10.42, 4.74, 9.05], [5.93, 1.94, 1.69], [2.73, 6.16, 0.3], [4.43, 8.13, 1.11], [9.1, 2.67, 7.91], [0.62, 6.17, 10.0], [9.45, 8.93, 5.19], [4.1, 1.15, 7.52], [7.47, 10.03, 6.49]], "Si": [[0.05, 11.27, 10.98], [8.99, 4.15, 8.5], [5.57, 3.56, 1.63], [7.0, 1.1, 0.79], [2.83, 2.76, 2.29], [10.12, 1.63, 7.24], [2.99, 3.71, 5.08], [7.69, 3.74, 11.22], [3.47, 2.6, 7.73], [1.43, 7.02, 11.11], [1.25, 1.43, 8.67], [2.35, 11.18, 1.55], [4.26, 7.54, 4.08], [9.5, 0.19, 2.06], [7.26, 6.29, 7.44], [1.34, 11.32, 4.47], [6.77, 10.54, 9.95], [3.26, 11.21, 6.97], [11.05, 7.14, 2.2], [8.85, 6.29, 0.4], [3.75, 7.4, 11.26], [6.49, 7.44, 10.29], [10.62, 2.02, 4.25], [0.66, 4.42, 3.46], [8.57, 8.85, 6.52], [9.66, 10.34, 8.84], [10.52, 9.45, 4.13], [5.96, 10.1, 7.09]]}}, "density": {"method": "The volume that VASP's r²SCAN+rVV10 gave after the learned potential's quench.", "known_error": "It was 4% from the measured density (root mean square) in 45 oxide glasses and dense films.", "g_per_cm3": 2.1}, "thermal_conductivity": {"method": "Calculated by the harmonic theory of Allen and Feldman, in r²SCAN+rVV10 without spin, by our plane-wave PAW DFT code. That relaxed the cell's atoms again at its volume, to 0.003 eV/Å, and found its force constants by perturbation theory, at 500 eV and Γ. They were interpolated to 4×4×4 wavevectors, with the long-ranged forces of the Born charges. A mode's diffusivity sums its couplings to the others by the heat flux, and we gave that sum's delta function a Gaussian's standard deviation of 1.5 meV, which is four spacings of the lower half of the modes. The modes have Bose–Einstein statistics, and the structure is frozen at every temperature. Anharmonicity, the long free paths of sound waves, any electrons' heat and a film's interfaces are left out.", "known_error": "It usually reads low, and it failed its check on films. For about 55 bulk oxide glasses at room temperature, it gave a median 0.8 of the measured value, and 0.65 to 1.1 for eight in ten. About a quarter of those were measured as diffusivities, which we multiplied by our own heat capacities. For 19 oxide and nitride films the median was 0.8 too, but that range was 0.5 to 1.6, and it predicted the changes between one laboratory's films no better than assuming none. In–Zn and In–Ga–Zn oxides read 0.45 to 0.75, and no oxide of Hf or Zr could be checked. Other temperatures are nearly unchecked, and the cold values can be much lower still, as Si₃N₄'s was at 100 K.", "at_300_k_w_per_m_k": 0.891, "along_x_y_and_z_at_300_k_w_per_m_k": [0.83, 0.914, 0.929], "by_temperature_w_per_m_k": {"100 K": 0.456, "150 K": 0.626, "200 K": 0.744, "250 K": 0.829, "300 K": 0.891, "400 K": 0.977, "500 K": 1.03, "600 K": 1.06}}, "dielectric_response": {"method": "Perturbation theory in r²SCAN+rVV10 by our DFT code, on a shifted 2×2×2 mesh, with the ions' part from the harmonic modes at Γ. One soft mode can dominate that part in a cell.", "known_error": "These weren't themselves checked against measurements. In 356 oxide cells both constants were a median 2% above those of a method in VASP, whose static constant erred by about 25% against measured oxides. That one was 1.6 to 1.8 times too high for five of nine films with much La or Zr, and only 0.4 to 0.6 of the four highest measured constants, those of Nb₂O₅, SrTa₂O₆, LaLuO₃ and a bismuth borate.", "electronic_dielectric_constant": 2.11, "static_dielectric_constant": 3.95, "mean_born_charges_e": {"B": 2.18, "Li": 1.01, "O": -1.58, "Si": 3.15}}, "run_times": ["r²SCAN+rVV10 relaxation, perturbation theory with a field and Allen–Feldman sums in our DFT code (100 atoms): 390 s on 16 vCPUs (AMD EPYC)."]}